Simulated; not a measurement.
{"material": "amorphous SiO₂/largely crystalline HfO₂ with an oxide layer of 50% Li and 50% Ta", "family": "dipole layers between amorphous silica and largely crystalline hafnia", "design": {"dopant": "Li", "codopant": "Ta", "share": 50}, "added_cations_1e14_per_cm2": {"Li": 3.63, "Ta": 3.63}, "method": "Learned potentials made this structure. NEP89 quenched the two films, and PET-MAD relaxed them, and then, with every mass set to 25 u, melted the middle of the stack at 5000 K, held it at 3200 K for 4.5 ps, cooled it to 1400 K in 9 ps and then to 100 K, and relaxed it. r²SCAN at 500 eV (PAW, Γ point, dipole correction) then relaxed it for up to 12 steps, towards 0.12 eV/Å. Atoms tagged 0 stayed where the potentials put them, and those tagged 2 moved as one body. The undoped stacks' and crystalline oxides' values were calculated beforehand in the DFT code, with the same PAW files. A threshold shift is the vacuum step of a blank, which is the same stack with a layer of HfO₂, less this stack's.", "check_against_measurements": "This method missed its check: for six elements, differences between mean shifts were 0.32 V off, where 0.25 was allowed and predicting no change gives 0.44. That supports a large change's direction, and not its size. The other quantities are unchecked. No measured shift was compared for Li.", "limits": "There is no silicon channel, gate metal or fixed charge, and the layer was put at the interface by hand. The potentials have no explicit long-range electrostatics. PET-MAD's energies favour large dipoles more than r²SCAN's do, so it probably exaggerates differences between layers. The slab's free faces can set its gap. The melt's height is fixed by an assumed volume for each oxide, which the added thickness mostly repeats.", "note": "This is one small glass. Its step scatters from glass to glass by 0.6 to 1.2 V, depending on the layer, so only the mean of many is a prediction. A state's shares are as the DFT code divides it among the atoms, and another division would give other shares.", "zero_of_the_shifts": "The blank only adds HfO₂ to HfO₂, which should shift nothing, yet its vacuum step lies 0.26 ± 0.05 V from that of the stack with no layer, for an unknown cause. So the zero of these shifts is unsure by about that much, and those from the blank were mostly more negative than the measured ones.", "threshold_shift_of_all_cells_V": {"mean": -0.584, "standard_error": 0.069, "cells": 128, "mean_from_the_stack_with_no_layer": -0.319}, "r2SCAN": {"vacuum_step_hafnia_less_silica_eV": -0.93, "slab_gap_eV": 3.983, "highest_filled_state_shares": {"O": 0.94, "Si": 0.0, "Hf": 0.06, "Ta": 0.0, "Li": 0.0}, "lowest_empty_state_shares": {"O": 0.35, "Si": 0.02, "Hf": 0.02, "Ta": 0.61, "Li": 0.01}, "threshold_shift_V": -1.014, "largest_force_left_eV_per_angstrom": 0.204, "dopants": {"Li": {"effective_coordination_number": 3.42, "oxygen_bond_angstrom": 2.028, "share_of_its_oxygens_on_Si": 0.43, "share_of_its_oxygens_on_Hf": 0.5}, "Ta": {"effective_coordination_number": 4.77, "oxygen_bond_angstrom": 1.923, "share_of_its_oxygens_on_Si": 0.5, "share_of_its_oxygens_on_Hf": 0.39}}, "Si_O_Si_bridges": 42, "oxygens_on_one_Si": 12, "O_O_bonds": 0}, "structure_from_the_learned_potentials": {"cell_angstrom": [10.5, 10.5, 29.0], "elements": "O O O O O Si Si O Si Si Si Si O O O O O O Si O O O Si O Si Si O Si Si O O O O O O Si O O O O Si O O O O Si Si Si O O O Si Si Si O O O O O O O Si O O O Si O O Si Si O O Hf Hf O Hf Hf O Hf O O O O O Hf O O O O Hf O O Hf Hf Hf Hf Hf O Hf O O Hf Hf O O O O O O O O Hf O O Hf O Hf O O O O O Hf O O Hf O O O O O Hf O O O O Hf O Hf O O O Hf O O Ta O Ta O Li Li Li O O O Ta O O O O O Ta O Li", "tags": "11100010101011010011110001001100010111001110101101010011110111000111000021212112221112111112212111112221211122222222222121111112212221112112122211111111111111111111", "positions_angstrom": [[7.569, 0.719, 10.171], [0.953, 7.958, 9.584], [9.561, 9.743, 13.424], [3.056, 2.138, 5.512], [9.836, 2.84, 7.805], [6.588, 8.017, 8.761], [9.898, 5.997, 12.709], [6.633, 6.939, 7.557], [2.578, 8.2, 9.455], [5.746, 5.693, 7.069], [6.358, 4.151, 12.357], [9.728, 3.36, 6.25], [9.493, 9.544, 10.75], [2.98, 1.632, 11.342], [7.892, 8.933, 8.607], [0.393, 6.022, 11.405], [4.562, 0.267, 6.679], [6.863, 2.815, 7.745], [7.753, 6.465, 10.893], [9.564, 1.91, 13.776], [5.585, 2.606, 9.988], [6.584, 7.419, 10.292], [1.737, 2.535, 6.346], [1.404, 1.349, 7.422], [3.181, 6.99, 6.925], [0.081, 6.609, 9.899], [0.522, 5.616, 8.754], [4.098, 9.515, 7.546], [10.482, 9.619, 12.079], [0.917, 3.567, 14.781], [2.936, 9.624, 8.697], [5.341, 8.984, 8.435], [10.031, 4.957, 6.375], [0.855, 0.444, 12.014], [1.696, 6.51, 6.524], [9.042, 0.5, 14.405], [3.195, 8.054, 10.926], [9.539, 4.467, 13.072], [3.284, 7.019, 8.559], [5.412, 4.876, 8.431], [1.37, 1.775, 11.286], [0.643, 1.816, 9.86], [7.152, 5.009, 11.2], [1.871, 3.975, 7.114], [6.838, 2.606, 12.116], [6.883, 3.196, 6.15], [0.014, 3.216, 13.521], [6.17, 0.666, 15.09], [3.531, 8.483, 6.423], [0.955, 3.06, 12.173], [0.426, 2.668, 5.39], [2.669, 8.015, 12.476], [5.512, 3.273, 8.545], [0.095, 1.511, 8.377], [8.959, 6.611, 9.813], [8.529, 6.883, 12.312], [10.48, 6.668, 14.063], [7.308, 6.854, 17.795], [6.562, 4.777, 6.02], [5.354, 0.48, 11.554], [7.444, 0.237, 14.137], [8.592, 10.137, 9.472], [9.449, 0.382, 8.279], [4.343, 6.039, 6.345], [8.344, 2.953, 5.542], [6.39, 1.557, 10.938], [4.779, 4.612, 12.406], [3.056, 6.628, 13.189], [0.892, 5.282, 7.215], [4.426, 1.811, 6.303], [4.299, 2.592, 7.726], [5.72, 2.302, 5.455], [7.321, 1.921, 23.18], [0.477, 3.171, 19.493], [2.068, 0.778, 23.6], [0.446, 8.146, 19.399], [3.821, 1.928, 23.18], [5.265, 1.962, 19.194], [9.088, 0.076, 17.983], [2.065, 6.031, 23.608], [0.318, 3.181, 21.601], [9.068, 8.471, 23.549], [7.199, 9.394, 17.714], [2.629, 1.488, 14.04], [3.734, 3.343, 19.471], [5.573, 0.777, 23.603], [0.059, 4.3, 17.933], [3.746, 10.004, 18.097], [1.974, 9.689, 19.952], [7.09, 2.962, 19.538], [10.332, 1.422, 18.761], [0.316, 5.706, 21.793], [3.816, 7.181, 23.177], [1.926, 0.435, 18.165], [9.069, 9.839, 22.071], [6.131, 7.9, 16.201], [7.283, 8.196, 19.464], [7.192, 4.28, 18.025], [8.949, 5.436, 18.313], [9.155, 6.92, 19.669], [9.066, 6.029, 23.61], [0.318, 1.924, 23.18], [5.57, 9.842, 22.075], [5.123, 1.297, 14.026], [5.568, 6.033, 23.607], [2.173, 7.249, 19.221], [8.044, 7.912, 15.257], [5.556, 4.378, 19.997], [7.321, 0.456, 21.782], [5.568, 3.22, 23.555], [9.069, 3.216, 23.563], [2.068, 9.845, 22.071], [2.065, 8.472, 23.543], [0.317, 8.432, 21.59], [7.319, 7.178, 23.18], [0.317, 0.459, 21.785], [9.068, 4.588, 22.088], [7.328, 3.179, 21.601], [5.564, 8.474, 23.549], [5.685, 9.642, 19.833], [3.819, 8.433, 21.591], [2.04, 4.389, 20.038], [5.493, 5.662, 18.215], [6.625, 4.643, 13.902], [5.536, 7.04, 19.778], [5.642, 0.442, 17.911], [3.933, 1.71, 16.691], [7.323, 8.428, 21.593], [3.817, 5.706, 21.794], [10.19, 7.066, 17.319], [3.822, 0.459, 21.787], [5.568, 4.594, 22.085], [2.07, 3.219, 23.555], [7.619, 1.273, 18.696], [8.998, 4.05, 19.937], [2.261, 1.968, 19.36], [0.316, 7.18, 23.177], [4.667, 7.548, 17.532], [3.855, 8.342, 19.37], [9.067, 0.772, 23.601], [9.016, 9.5, 19.796], [7.32, 5.705, 21.794], [2.065, 4.592, 22.084], [3.82, 3.181, 21.598], [3.607, 4.27, 14.973], [3.858, 0.65, 12.78], [5.409, 7.394, 14.319], [9.447, 6.775, 15.665], [3.929, 4.5, 17.921], [0.028, 3.228, 16.419], [7.058, 4.102, 15.934], [7.826, 8.638, 13.515], [9.347, 0.359, 15.956], [3.383, 9.376, 13.098], [0.449, 9.53, 17.868], [4.873, 5.576, 14.302], [6.563, 1.599, 16.319], [1.052, 8.425, 12.353], [8.785, 5.135, 16.047], [5.706, 5.646, 16.061], [1.389, 1.885, 16.691], [2.762, 2.573, 15.573], [5.53, 9.842, 15.806], [2.87, 4.916, 12.311]]}, "structure_after_r2SCAN": {"cell_angstrom": [10.5, 10.5, 29.0], "elements": "O O O O O Si Si O Si Si Si Si O O O O O O Si O O O Si O Si Si O Si Si O O O O O O Si O O O O Si O O O O Si Si Si O O O Si Si Si O O O O O O O Si O O O Si O O Si Si O O Hf Hf O Hf Hf O Hf O O O O O Hf O O O O Hf O O Hf Hf Hf Hf Hf O Hf O O Hf Hf O O O O O O O O Hf O O Hf O Hf O O O O O Hf O O Hf O O O O O Hf O O O O Hf O Hf O O O Hf O O Ta O Ta O Li Li Li O O O Ta O O O O O Ta O Li", "tags": "11100010101011010011110001001100010111001110101101010011110111000111000021212112221112111112212111112221211122222222222121111112212221112112122211111111111111111111", "positions_angstrom": [[7.516, 0.704, 10.168], [0.941, 7.962, 9.547], [9.559, 9.808, 13.387], [3.056, 2.138, 5.512], [9.836, 2.84, 7.805], [6.588, 8.017, 8.761], [9.793, 6.067, 12.688], [6.633, 6.939, 7.557], [2.562, 8.205, 9.439], [5.746, 5.693, 7.069], [6.258, 4.188, 12.206], [9.728, 3.36, 6.25], [9.499, 9.592, 10.718], [2.97, 1.789, 11.373], [7.892, 8.933, 8.607], [0.316, 6.087, 11.406], [4.562, 0.267, 6.679], [6.863, 2.815, 7.745], [7.722, 6.458, 10.832], [9.392, 1.96, 13.484], [5.544, 2.574, 9.963], [6.545, 7.426, 10.278], [1.737, 2.535, 6.346], [1.404, 1.349, 7.422], [3.181, 6.99, 6.925], [0.053, 6.625, 9.88], [0.522, 5.616, 8.754], [4.098, 9.515, 7.546], [10.46, 9.684, 12.053], [0.7, 3.553, 14.752], [2.936, 9.624, 8.697], [5.341, 8.984, 8.435], [10.031, 4.957, 6.375], [0.889, 0.484, 11.978], [1.696, 6.51, 6.524], [8.895, 0.577, 14.2], [3.187, 8.13, 10.905], [9.428, 4.53, 12.999], [3.284, 7.019, 8.559], [5.412, 4.876, 8.431], [1.356, 1.848, 11.279], [0.645, 1.862, 9.846], [7.142, 4.987, 11.067], [1.871, 3.975, 7.114], [6.793, 2.65, 12.057], [6.883, 3.196, 6.15], [-0.134, 3.262, 13.434], [6.055, 0.667, 14.91], [3.531, 8.483, 6.423], [0.911, 3.144, 12.148], [0.426, 2.668, 5.39], [2.616, 8.151, 12.424], [5.512, 3.273, 8.545], [0.095, 1.511, 8.377], [8.931, 6.63, 9.756], [8.419, 6.906, 12.259], [10.295, 6.759, 14.056], [6.584, 6.933, 17.613], [6.562, 4.777, 6.02], [5.28, 0.501, 11.584], [7.308, 0.233, 13.924], [8.568, 10.153, 9.465], [9.449, 0.382, 8.279], [4.343, 6.039, 6.345], [8.344, 2.953, 5.542], [6.332, 1.539, 10.945], [4.688, 4.694, 12.099], [2.998, 6.739, 13.117], [0.892, 5.282, 7.215], [4.426, 1.811, 6.303], [4.299, 2.592, 7.726], [5.72, 2.302, 5.455], [6.526, 2.087, 22.914], [-0.295, 3.295, 19.263], [1.274, 0.944, 23.333], [-0.334, 8.262, 19.164], [3.026, 2.094, 22.913], [4.5, 2.083, 19.023], [8.265, 0.302, 17.624], [1.271, 6.197, 23.341], [-0.477, 3.347, 21.334], [8.274, 8.637, 23.282], [6.483, 9.456, 17.518], [2.607, 1.676, 14.093], [2.919, 3.419, 19.194], [4.778, 0.943, 23.336], [-0.707, 4.338, 17.644], [3.005, 10.23, 17.809], [1.206, 9.812, 19.714], [6.298, 3.142, 19.29], [9.645, 1.613, 18.303], [-0.479, 5.872, 21.526], [3.021, 7.347, 22.911], [1.095, 0.524, 18.067], [8.274, 10.005, 21.804], [5.651, 8.021, 15.98], [6.579, 8.297, 19.25], [6.449, 4.393, 17.71], [8.233, 5.553, 18.047], [8.378, 7.031, 19.464], [8.271, 6.195, 23.344], [-0.477, 2.09, 22.914], [4.775, 10.008, 21.808], [5.136, 1.586, 13.939], [4.773, 6.199, 23.34], [1.458, 7.425, 18.956], [7.715, 8.223, 15.24], [4.705, 4.547, 19.672], [6.526, 0.622, 21.516], [4.773, 3.386, 23.288], [8.274, 3.382, 23.296], [1.273, 10.011, 21.804], [1.27, 8.638, 23.277], [-0.477, 8.598, 21.324], [6.524, 7.344, 22.913], [-0.477, 0.625, 21.518], [8.273, 4.754, 21.821], [6.533, 3.345, 21.335], [4.77, 8.64, 23.283], [4.91, 9.781, 19.575], [3.024, 8.599, 21.325], [1.278, 4.539, 19.714], [4.721, 5.778, 17.867], [6.426, 4.746, 13.731], [4.737, 7.162, 19.458], [4.97, 0.573, 17.767], [4.072, 1.939, 16.381], [6.528, 8.594, 21.326], [3.022, 5.872, 21.528], [9.644, 7.131, 17.279], [3.027, 0.625, 21.52], [4.774, 4.76, 21.818], [1.275, 3.385, 23.288], [6.891, 1.384, 18.709], [8.223, 4.197, 19.67], [1.443, 2.035, 19.358], [-0.478, 7.346, 22.91], [4.015, 7.714, 17.176], [3.137, 8.491, 19.052], [8.272, 0.939, 23.334], [8.252, 9.654, 19.529], [6.525, 5.871, 21.527], [1.271, 4.758, 21.817], [3.025, 3.347, 21.331], [3.365, 4.402, 14.489], [3.779, 0.803, 12.846], [5.463, 7.51, 13.92], [9.086, 7.029, 15.531], [3.254, 4.364, 17.416], [-0.242, 3.011, 16.33], [6.598, 4.458, 15.643], [7.064, 8.606, 13.433], [9.185, 0.648, 15.756], [3.267, 9.506, 13.082], [-0.387, 9.646, 17.665], [4.644, 5.774, 13.882], [6.636, 1.257, 16.289], [1.0, 8.467, 12.303], [8.188, 5.496, 15.816], [5.124, 5.868, 15.766], [1.417, 2.113, 16.758], [2.71, 2.886, 15.6], [5.135, 9.899, 15.342], [2.622, 4.483, 12.54]]}, "run_times": ["melt and quench of 2 cells with the learned potential PET-MAD, 64 runs (164 atoms): 1,994 to 6,087 s each on 4 vCPUs (AMD EPYC, Intel Xeon).", "r²SCAN relaxation, 128 runs (164 atoms): 133 to 857 s each on 16 vCPUs (AMD EPYC, Intel Xeon).", "HSE06 single point, 4 runs (164 atoms): 592 to 781 s each on 16 vCPUs (AMD EPYC, Intel Xeon)."]}